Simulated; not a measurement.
{"formula": "Sn", "space_group": "Fd-3m", "property": "relaxed structure and ground state", "method": {"name": "r²SCAN", "program": "ABINIT 10.8.3", "in_general": "The crystal is relaxed with density functional theory in ABINIT, a plane-wave PAW code, using r²SCAN, a meta-GGA functional, with spin. DFT starts from a learned potential's guess (PET-MAD or PET-OMat) where that lies near the starting structure, and from the starting structure too where the guess goes far. A few collinear magnetic orders are tried wherever a moment survives, and the relaxation keeps the starting symmetry unless such an order lowers it. All this is at 0 K, for perfectly ordered crystals, without zero-point energy, spin–orbit coupling, a Hubbard U or long-range dispersion forces. ABINIT's PAW files are the JTH set, which was made with PBE."}, "notes": ["Formation energy: 0.000 eV per atom, from grey Sn (space group Fd-3m).", "Grey tin, the reference for Sn, really lies about 0.02 eV per atom below white tin, the metal (Mehl et al., arXiv:2010.07168), and r²SCAN makes that 0.13. So a metal's formation energy can be about 0.1 eV too high for each Sn atom, as our fit to measured intermetallics also finds, with a wide scatter. That changes its energy above competing phases only as far as elemental Sn is one of those competing phases."], "structure": {"origin_choice": 2, "cell": {"a": 6.568}, "sites": [["Sn", "8a", 0.125, 0.125, 0.125]], "relaxed_in": "r²SCAN", "starting_structure": "a measured one from the Crystallography Open Database", "before_relaxation": {"space_group": "Fd-3m", "origin_choice": 2, "cell": {"a": 6.491}, "sites": [["Sn", "8a", 0.125, 0.125, 0.125]]}}, "values": {"volume_Å3_per_atom": 35.41, "density_g_per_cm3": 5.57, "formation_energy_eV_per_atom": 0.0, "band_gap_eV": 0.0, "magnetic_order": "none"}, "measured": ["Measured at an unlisted temperature: a = 6.491 Å (Wyckoff, Crystal Structures, volume 1, 1963; COD 9008568). The relaxed volume is 3.6% larger."], "notes_on_the_results": {"notes": ["Relaxed Sn: space group Fd-3m, 2 atoms in the primitive cell, 35.41 Å³ per atom, 5.57 g/cm³", "Neighbours: Sn has 4 Sn at 2.84 Å [tetrahedron].", "Magnetism: no moments survive from a start with parallel spins.", "Band gap (r²SCAN): none, or under 0.05 eV, as the valence and conduction bands touch or nearly do. They are at most 0.01 eV apart, and the search goes no further. The density of states at the Fermi level, averaged over about 0.1 eV, is under 0.02 per eV per atom."]}, "run_times": {"this_calculation": ["ABINIT, r²SCAN single point (2 atoms, 4×4×4 k-mesh, spin-polarised, light settings): 37 s on 16 vCPUs (AMD EPYC).", "The learned potential PET-OMat, finite-difference Hessian to precondition DFT's relaxation, 2 runs (2 atoms): 11 to 12 s each on 4 vCPUs (AMD EPYC).", "ABINIT, r²SCAN relaxation, 2 runs (2 atoms, 3 steps): 2.1 min (9×9×9 k-mesh) and 2.5 min (12×12×12 k-mesh) on 16 vCPUs (AMD EPYC).", "ABINIT, r²SCAN single point with band energies (2 atoms, 9×9×9 k-mesh, bands at 256 k-points): 93 s on 16 vCPUs (AMD EPYC).", "Together these used 1.8 vCPU-hours."]}}